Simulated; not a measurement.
{"formula": "Li2SiO3", "space_group": "Cmc2_1", "property": "the gap and the moments in a hybrid functional", "method": {"name": "a hybrid functional, starting from the crystal as relaxed in r²SCAN", "program": "dft", "settings": {"hybrid": "B3LYP"}, "run_in": "B3LYP", "as_run": ["The DFT code calculated the crystal as relaxed in r²SCAN, with no atom moved, in B3LYP, which has 20% exact exchange at every range, with parameters fitted to molecules."], "in_general": "Bands and any moments are made self-consistent in the hybrid from the ground state's magnetic order, with atoms held and without spin–orbit coupling. The less a crystal screens, the more exact exchange it needs. In our tests against 125 nonmagnetic solids' measured gaps, HSE06 was mostly nearer where PBE0 gave under 5 eV, which averaged 0.5 too wide. PBE0 was nearer above. Beyond 6.5 eV both fell short. The DFT code gives the levels and the moments, and our own scripts find the band edges among them."}, "notes": ["The DFT code calculated the crystal as relaxed in r²SCAN, with no atom moved, in B3LYP, which has 20% exact exchange at every range, with parameters fitted to molecules."], "values": {"band_gap_by_B3LYP_in_eV": 7.58}, "structure": {"cell": {"a": 9.354, "b": 5.364, "c": 4.665}, "sites": [["Li", "8b", 0.1741, 0.1562, 0], ["Si", "4a", 0, 0.3282, 0.4959], ["O", "4a", 0, 0.3844, 0.8503], ["O", "8b", 0.1452, 0.1902, 0.4127]], "relaxed_in": "r²SCAN", "starting_structure": "a measured one from the Crystallography Open Database"}, "notes_on_the_results": {"notes": ["Band gap (B3LYP): 7.58 eV, indirect, from the zone-boundary point k = (0, 0, 0.5) to Γ. The least direct gap is 7.90 eV, at Γ. r²SCAN's own gap is 6.07 eV, and its least direct gap is 6.37 eV. Here k is in the reciprocal axes of the conventional cell."]}, "run_times": {"this_calculation": ["B3LYP single point with band energies (12 atoms, 48 k-points, bands at 4 k-points): 14 s on 16 vCPUs (AMD EPYC)."]}}